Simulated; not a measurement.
{"formula": "Ti(TeO3)2", "space_group": "P2_1/c", "property": "electric field gradients and quadrupole couplings", "method": {"name": "r²SCAN", "program": "dft", "known_error": "In our tests on 74 crystals, 83 quadrupole couplings of various elements lay typically 10% from the measured ones, and within 25% four times in five, though small ones can be far off."}, "notes": ["The gradients are for atoms at rest. Vzz is the tensor's principal value of largest size. A coupling is the size of eQVzz/h, for the isotope's tabulated quadrupole moment Q (Stone, IAEA, INDC(NDS)-0833, 2021). A site's number counts its element's sites in the structure's order.", "Spin–orbit coupling is left out, which can move the gradients at and beside Te. In our tests it moved some heavy elements' by next to nothing, and Bi's in Bi₂Se₃ by over half.", "The remaining notes are on the crystal's structure and ground state.", "The gap in r²SCAN is typically 20 to 30% too narrow, by our tests."], "caution": "Some of these results are doubtful; see the notes after them.", "structure": {"cell": {"a": 4.878, "b": 8.441, "c": 7.135, "beta": 110.01}, "sites": [["Ti", "2a", 0, 0, 0], ["Te", "4e", 0.3959, 0.1486, 0.6835], ["O", "4e", 0.1092, 0.0655, 0.7733], ["O", "4e", 0.2851, 0.1379, 0.1847], ["O", "4e", 0.2999, 0.668, 0.5708]], "relaxed_in": "r²SCAN", "starting_structure": "a guess, made by putting other elements into another crystal's structure, and relaxing or resizing it with learned potentials"}, "values": {"sites": {"Ti": {"Vzz_1e21_V_per_m2": -0.88, "asymmetry": 0.86, "Vzz_axis": "at 25° to its shortest bond (to O)", "isotope": "49Ti", "quadrupole_coupling_size_MHz": 5.26, "highest_NQR_line_MHz": 1.04}, "Te": {"Vzz_1e21_V_per_m2": -46.2, "asymmetry": 0.08}, "O1": {"Vzz_1e21_V_per_m2": 10.7, "asymmetry": 0.15, "isotope": "17O", "quadrupole_coupling_size_MHz": 6.62, "highest_NQR_line_MHz": 1.98}, "O2": {"Vzz_1e21_V_per_m2": 10.3, "asymmetry": 0.29, "isotope": "17O", "quadrupole_coupling_size_MHz": 6.4, "highest_NQR_line_MHz": 1.89}, "O3": {"Vzz_1e21_V_per_m2": 10.6, "asymmetry": 0.27, "isotope": "17O", "quadrupole_coupling_size_MHz": 6.57, "highest_NQR_line_MHz": 1.94}}}, "ground_state": {"method": "r²SCAN", "program": "dft", "energy_above_hull_meV_per_atom": 25, "magnetic_order": "none"}, "notes_on_the_results": {"notes": ["Where the asymmetry is near 1, Vzz's sign and axis say little."]}, "run_times": {"this_property": ["r²SCAN single point with electric field gradients (18 atoms, 144 k-points): 9 s on 16 vCPUs (AMD EPYC)."]}}